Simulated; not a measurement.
{"fragment": "Si3H8", "formula": "Si3H8", "covered_by": "Rh*, 32 in the cell, or 20.2 a nm²", "face": "MnP-type RhSi(011)", "about": "Part of a network of reactions for the thermal atomic layer deposition of RhSi on itself. The slab was cut from the crystal at rev-vdW-DF2's lattice (a = 5.570, b = 3.107, c = 6.393 Å), and is 7.0 Å thick, with its lowest 50% of atoms held and Si outermost. In rev-vdW-DF2 it had the lowest surface energy of 38 endings of 9 low-index faces that aren't polar, each in its smallest cell, at chemical potentials midway between those of the film's equilibria with its two neighbouring solids. In rev-vdW-DF2's tests of this slab with Cl, CO and an adatom, a finer k-mesh than the energies' moved an energy of adsorption by up to 0.02 eV (1.2%), and more held layers by 0.05 eV (3.8%), where the percentages are of those energies' mean size. The film is taken to be this form of the crystal, though it may grow in another, or be amorphous.", "method": "Plane-wave PAW DFT in our DFT code. rev-vdW-DF2 made the structures and vibrations, from starts that learned potentials proposed, and r²SCAN+rVV10, optB88-vdW and RPBE are single points on those structures. optB88-vdW is close kin to rev-vdW-DF2, so their agreement shows little. RPBE has no dispersion, so it binds large fragments too weakly, to the slab and to each other. A star marks what is adsorbed. Energies are electronic, with no zero-point energy unless they say so. PET-MAD ran with D3 dispersion. The slab is Rh48Si48, with its lowest 48 atoms held, in a cell of 1.58 nm² by 27.5 Å, with a dipole correction. Its k-mesh is 2×2 shifted for structures and 2×2 shifted for energies, which are extrapolated from a Gaussian smearing of 0.2 eV. Each energy had a search for lower electronic states. rev-vdW-DF2's also tested for a magnet, and the other methods have spin only where it found one. In a bond or a structure the slab's atoms are marked (s) and the layer's (l), and z is from the slab's highest atom under the layer alone. Atoms count as bonded within 1.22 times the sum of their covalent radii plus 0.1 Å, and hollows of different stacking aren't told apart. The layer serves as the surface. Its atoms stay near their places in the lowest arrangement found in which all touch the slab, and none of the slab's moves by over about 1.8 Å. Each energy is taken against that layer alone. Whatever the equation names is added to the whole layer. Whether such a layer would form, or last at a process's temperature, isn't tested here.", "the_layer_alone_in_rev-vdW-DF2": {"copies_by_their_bonds": {"Rh to 4 Rh and 2 Si": 8, "Rh to 1 Rh and 2 Si": 8, "Rh to 1 Si": 8, "Rh to 1 Rh and 1 Si": 8}, "contacts_of_bonding_length_between_copies": {"Rh–Rh": 96}, "it_rebuilds_the_face": "It moves atoms of the slab by up to about 0.8 Å."}, "known_errors": ["Against 9 binding energies of H, O and small molecules on Ru, Rh and Ir, derived from measurements, the mean absolute error was 0.33 eV (29% of the mean size) in rev-vdW-DF2, 0.49 (43%) in r²SCAN+rVV10, 0.33 (29%) in optB88-vdW and 0.29 (25%) in RPBE. In rev-vdW-DF2, all of them were too strong. RPBE's error is mostly that of NH₃ and two alkanes, which it binds too weakly or not at all. In rev-vdW-DF2, 7 differences between them of over 0.2 eV (0.61 on average) were 25% off, and 100% had the right sign. So rev-vdW-DF2 missed our pass mark (0.2 eV and 25%, with differences under 50% off and 85% right in sign). Trends between faces are barely tested. No measured case had a halogen, a precursor or a large ligand, or was on Mo or a compound.", "That check is of clean faces. Among spectators only two values were checked, water's binding among O on Ru and CO's barrier to burning among O on Rh (with 0.44 of a layer, against the measured 0.5), and the mean absolute error was 0.18 eV (20% of the mean size) in rev-vdW-DF2, 0.33 (37%) in r²SCAN+rVV10, 0.18 (21%) in optB88-vdW and 0.27 (30%) in RPBE. These are too few for a pass.", "A lower arrangement may exist. A fragment that is no step's reactant has seldom had such a start.", "Of 161 random states and tops on covered faces, a search twice as long from another seed found one lower by over 0.1 eV for 29 (18%), by 1.12 eV at most, and only a higher one for 25. It found one for 1 of the 2 that had none.", "In 14 random cases with no spin in the narrower cells, VASP's r²SCAN+rVV10 gave the saddles' heights over their two ends within 0.008 eV of this program's on average (1.0% of their mean size), and 0.04 eV at worst."], "search": "The learned potential PET-MAD relaxed 112 starts. The starts brought the free molecule down onto the layer, so a lower form may lie behind a barrier. Another learned potential relaxed the lowest again, with more starts. DFT relaxed 2 of the proposed structures.", "outcome": "No minimum was found in which it and the layer both stay whole. In rev-vdW-DF2 the lowest of the starts that broke gave 2 SiH* + 6 H* + Si*.", "run_times": ["a search for a fragment's layers with the learned potential PET-MAD (132 atoms): 3,037 s on 16 vCPUs (AMD EPYC).", "anneals by molecular dynamics, and relaxations with a learned potential, and not DFT (128 atoms): 124 s on one shared H100.", "relaxations with a learned potential, and not DFT, 2 runs (128 to 139 atoms): 2 to 61 s each on one shared H100.", "rev-vdW-DF2 relaxation of a slab in our DFT code, 6 runs (128 to 139 atoms): 249 to 1,564 s each on 16 vCPUs (AMD EPYC).", "rev-vdW-DF2 single point on a slab in our DFT code, with a search for lower electronic states, 3 runs (128 atoms): 83 to 653 s each on 16 vCPUs (AMD EPYC, Intel Xeon).", "a search for a fragment's poses with the learned potential PET-MAD (139 atoms): 1,298 s on 16 vCPUs (AMD EPYC).", "r²SCAN+rVV10 single point on a slab in our DFT code, with a search for lower electronic states (128 atoms): 228 s on 16 vCPUs (AMD EPYC).", "optB88-vdW single point on a slab in our DFT code, with a search for lower electronic states (128 atoms): 60 s on 16 vCPUs (AMD EPYC).", "RPBE single point on a slab in our DFT code, with a search for lower electronic states (128 atoms): 65 s on 16 vCPUs (Intel Xeon)."]}